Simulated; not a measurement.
{"formula": "ScTaO4", "space_group": "P2/c", "property": "point defect", "of": {"defect": "Ta on Sc's site"}, "method": {"name": "r²SCAN supercell at one k-point, searched from several starting structures in PBEsol, corrected for its size, and set against HSE06's band edges, with the energies of the states that are stable or nearly so from a larger supercell of 240 atoms", "program": "VASP 6.6.1, with our DFT code for the band edges and the permittivity, and pydefect 0.10.1 for the correction", "known_error": "This sort of defect wasn't checked systematically, but donors' levels deeper than 0.1 eV were 0.4 eV from measured ones on average, and anion vacancies' 0.6 eV; formation energies were 0.5 eV off for Schottky and Frenkel pairs, nearly all in halides, and a like calculation of neutral oxygen vacancies was 0.8 eV off; those tests had no larger supercell."}, "notes": ["Charges from +2 to −2 were calculated, in a supercell of 96 atoms whose images lie 11.2 Å apart. There, at one mean-value k-point, away from Γ, VASP relaxed 25 defect structures with PBEsol, and then, with r²SCAN, the best at each charge that the defect held. A relaxation stops, often at its first step in the second functional, once it is predicted to gain under 4 meV more in the first or 8 meV in the second, and that gain is counted. One that runs out of steps may have up to 50 meV left. The size correction (after Kumagai and Oba) uses a static permittivity of 19 to 28 by axis.", "Where Ta has a partly filled d or f shell, its levels are less sure, since r²SCAN misplaces such a shell.", "The remaining notes are on the crystal's structure and ground state.", "In a wide-gap oxide of Ti, V, Nb, Ta, Mo or W, the gap in r²SCAN is typically 0 to 15% below the measured edge of absorption, by our tests."], "caution": "The crystal's structure or ground state is in some doubt; see the notes after the results.", "structure": {"cell": {"a": 4.806, "b": 5.69, "c": 5.111, "beta": 91.41}, "sites": [["Sc", "2e", 0, 0.177, 0.25], ["Ta", "2f", 0.5, 0.6777, 0.25], ["O", "4g", 0.2358, 0.1159, 0.5944], ["O", "4g", 0.2824, 0.3932, 0.0646]], "relaxed_in": "r²SCAN", "starting_structure": "a calculated one from the Materials Project"}, "values": {"host_band_gap_eV": 5.8, "stable_charges": [2, 1, 0, -1, -2], "transition_levels": [{"charges": "+2/+1", "above_valence_band_eV": 4.55, "below_conduction_band_eV": 1.25}, {"charges": "+1/0", "above_valence_band_eV": 4.93, "below_conduction_band_eV": 0.87}, {"charges": "0/-1", "above_valence_band_eV": 5.31, "below_conduction_band_eV": 0.5}, {"charges": "-1/-2", "above_valence_band_eV": 5.46, "below_conduction_band_eV": 0.35}], "formation_energy_with_fermi_level_at_valence_band_top_eV": {"+2": -8.18, "+1": -3.62, "0": 1.3, "-1": 6.61, "-2": 12.07}, "formation_energy_with_fermi_level_in_mid_gap_eV": -2.37, "growth_for_these_energies": {"favours_the_defect": "most", "chemical_potentials_from_elements_at_0_K_eV": {"Ta": -0.11, "Sc": -3.65}, "in_equilibrium_with": ["solid Ta₂O₅ (structure by analogy)", "solid Ta₄O₅ (structure by analogy)"]}, "opposite_growth": {"chemical_potentials_from_elements_at_0_K_eV": {"Ta": -8.49, "Sc": -7.99}, "in_equilibrium_with": ["O₂ gas at 1000 K and 1 bar", "solid Sc₂O₃ from the Materials Project"], "adds_to_formation_energy_eV": 4.04}, "unpaired_electrons": {"+2": 0, "+1": 1, "0": 2, "-1": 3, "-2": 0}, "capture_of_a_carrier": {"charge_before": 1, "captures": "hole", "zero_phonon_line_eV": 4.55, "relaxation_energy_eV": 0.71, "mean_phonon_energy_meV": 89, "huang_rhys_factor": 8.0, "classical_barrier_to_nonradiative_capture_eV": 5.17, "emission_peak_if_radiative_eV": 3.84, "emission_width_at_300_K_eV": 0.61}}, "ground_state": {"method": "r²SCAN", "program": "our DFT code", "energy_above_hull_meV_per_atom": 0, "magnetic_order": "none"}, "notes_on_the_results": {"notes": ["Aligned by the mean electrostatic potential, HSE06's valence-band top lies 0.70 eV below r²SCAN's, and its conduction-band bottom 0.45 eV above r²SCAN's, whose gap is 4.65 eV with the supercell's settings. These values leave out spin–orbit coupling, which hardly changes the ground state's gap. Unless it is said below, a deep level stays put while those edges move, so its depth changes by that edge's shift.", "With r²SCAN, VASP also relaxed the states that are stable or nearly so in a larger supercell, of 240 atoms whose images lie 15.4 Å apart, and corrected them likewise. That changed their energies by +0.02 eV at +2, 0.00 eV at +1, +0.01 eV at 0, −0.02 eV at −1 and 0.00 eV at −2. The results include those changes, while the structures, the relaxation that follows a capture and any other state's energy are the first cell's. Counting from the valence-band top, the first cell alone gave (+2/+1) at 4.57 eV; (+1/0) at 4.92 eV; (0/−1) at 5.34 eV; (−1/−2) at 5.44 eV.", "At a charge of +2, it has 6 O at 1.95 to 2.08 Å, where Sc had 6 O at 2.08 to 2.18 Å. At a charge of +1, with one unpaired electron and 64% of the atoms' spin on one Ta, it has 6 O at 1.99 to 2.09 Å, where Sc had 6 O at 2.08 to 2.18 Å. At a charge of 0, with two unpaired electrons and 51% of the atoms' spin on one Ta, it has 6 O at 2.06 Å, where Sc had 6 O at 2.08 to 2.18 Å. At a charge of −1, with three unpaired electrons and 41% of the atoms' spin on one Ta, it has 6 O at 2.06 to 2.10 Å, where Sc had 6 O at 2.08 to 2.18 Å. At a charge of −2, it has 6 O at 1.98 to 2.24 Å, where Sc had 6 O at 2.08 to 2.18 Å, and lies 0.4 Å off the site.", "At a charge of +1 the defect can capture a hole from the valence-band top, which frees 4.55 eV. The atoms then move, by 1.0 amu^½ Å in mass-weighted distance, and give 0.71 eV to phonons, so the emission peaks at 3.84 eV. Of that relaxation, 0.32 eV is the correction for the cell's size, mostly for the ions' polarisation beyond it. The motion and its forces are only those within the cell. By the forces that set off that motion, the phonons' mean energy is 89 meV, and so the Huang–Rhys factor is 8.0. That makes the band 0.59 eV wide at half its height in the cold, and 0.61 eV at 300 K. The two states' parabolas cross 5.2 eV up, which is the classical barrier to capture without light. Any error in HSE06's gap passes into these energies. Stiff modes rule the phonons' mean energy, so the Huang–Rhys factor is a lower bound. The hole is taken from its band's edge, though by this method it first traps itself in this crystal, by 0.59 eV, which would lower the zero-phonon line by as much. In our tests in GaN, this method's emission peaks were 0.15 to 0.9 eV too low.", "O₂ is taken as no richer than at 1000 K and 1 bar, and all else is at 0 K. With the Fermi level less than 4.09 eV above the valence-band top its energy is below zero, so it would form until it had pushed the Fermi level back.", "The level (−1/−2) lies inside r²SCAN's own conduction band, and would leave the gap if it moved with that edge to HSE06's. By this method, the last electron at a charge of −1 and −2 is bound hardly more deeply, if at all, than one that traps itself in the perfect crystal, which gains 0.41 eV with its self-interaction avoided. So it may belong or pass to the host, and those charges may not be stable. The charge −1 is stable by only 0.07 eV, which is within this method's error, so it may not be stable at all. Each charge's spin was chosen in PBEsol, at a k-point that splits degenerate levels, so a higher one may be the true one. Only the nearest neighbours are listed, so longer bonds may be left out. In such a compound of Ta, HSE06's gap may be too wide as well as too narrow, and the levels' depths err with it. The edges' error also passes into the formation energies of charged states, and of those with a shallow or localised carrier.", "The remaining notes are on the crystal's structure and ground state.", "Learned potentials relaxed some other structures of this formula and put them higher, and DFT didn't calculate them, so one may still be lower."]}, "run_times": {"this_property": ["Our DFT code, r²SCAN single point (12 atoms, 72 k-points): 14 s on 4 vCPUs (AMD EPYC 7R43).", "Our DFT code, HSE06 single point with band energies (12 atoms, 40 k-points, bands at 13 k-points): 68 s on 16 vCPUs (AMD EPYC).", "Our DFT code, r²SCAN single point with band energies (12 atoms, 144 k-points, bands at 4 k-points): 10 s on 4 vCPUs (AMD EPYC).", "Our DFT code, r²SCAN DFPT Γ-point phonons, permittivity and Born charges with their ground state (12 atoms, 72 k-points, further k-points of its own for the field's response): 18 s on 16 vCPUs (AMD EPYC).", "pydefect, finite-size charge corrections, 26 runs: 1 to 3 s each on 4 vCPUs, summing to 56 s.", "Its runs, timed or not, include those on the perfect crystal, and any on an element, but not those behind its hull of competing phases."]}}